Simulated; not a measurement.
{"material": "amorphous Be₀.₈Hf₀.₂O₁.₂ on GaN", "family": "amorphous insulators on GaN and silicon carbide", "design": {"channel": "GaN", "host": "Be", "guest": "Hf", "share": 0.2, "nitrogen": 0}, "what": "one periodic stack of amorphous Be₀.₈Hf₀.₂O₁.₂ and GaN(0001), with two interfaces", "formula": "Be52Ga120Hf13H18N120O87", "method": "Quenched from the melt with the learned potential PET-MAD, and partly relaxed in r²SCAN with the channel's inner planes held. The barriers use this stack's line-up, HSE06 edges for the channel, and dielectric-dependent PBE0 edges for the vibrating glass. The channel is two mirrored halves, whose backs are capped with hydrogen and face each other across a gap.", "check_against_measurements": {"summary": "Barriers for holes were compared with 18 photoemission values from three groups, mostly of simple oxides on GaN. A change of insulator within one group's values was 0.63 eV off, against 1.03 eV for predicting no change, but among the metal oxides alone it was hardly better than predicting no change. Barriers for electrons failed the same check (1.6 eV off, no better than no change), and oxynitrides, the interface's own dipole and the other properties are unchecked.", "properties": {"barrier for holes": {"bar": "missed, with an error in a change of 0.63 eV, where 0.5 was allowed and predicting no change gives 1.03", "least_change_taken_as_resolved": "0.65 eV"}}, "failed": {"barrier for electrons": "an error in a change of 1.63 eV, against a bar of 0.50 and 1.60 for predicting no change"}}, "known_limit": "Against 12 measured cases on GaN and SiC, ten of this method's conduction edges were within about 0.8 eV, as often high as low. MgO's was about 3 eV too low, and that of an oxide of Al and Ti 1.5 eV too high. So a change in the barrier for electrons between insulators was no better than predicting none.", "caveats": ["By our own rule, a cell is partly crystallised if its cations' strongest Bragg peak is over half a perfect crystal's. Glassy ones have 0.15 to 0.4 of it, and some lie between.", "The hybrid's gaps of these glasses can miss those of real films by about 2 eV either way. Silica's is 9.9 eV against a measured 8.9 (Afanas'ev and Stesmans, 2000), and MgO's barriers on GaN are 2.3 eV for holes and 0.1 for electrons, against a measured 1.2 and 2.8 (Supardan and colleagues, 2019)."], "quench_ps": 13.8, "partly_crystallised": false, "strongest_bragg_peak_of_the_cations": 0.154, "barriers_ev": {"electrons": 3.109, "holes": 1.15}, "r2scan_gap_at_one_k_point_ev": 2.16, "largest_force_left_ev_angstrom": 0.084, "structure_from_learned_potential": {"lattice_angstrom": [[9.567, 5.524, 0.0], [-9.567, 5.524, 0.0], [0.0, 0.0, 45.515]], "sites_fractional": [["Ga", 0.9998, 0.4918, 0.6186], ["Ga", 0.1657, 0.8357, 0.618], ["Ga", 0.9954, 0.0038, 0.6156], ["Ga", 0.1707, 0.324, 0.6169], ["Ga", 0.3318, 0.6593, 0.6196], ["Ga", 0.3354, 0.1653, 0.6132], ["Ga", 0.4974, 0.492, 0.6168], ["Ga", 0.6669, 0.8374, 0.6118], ["Ga", 0.5, 0.9995, 0.6161], ["Ga", 0.668, 0.333, 0.6169], ["Ga", 0.8283, 0.6682, 0.6169], ["Ga", 0.8298, 0.1639, 0.6144], ["N", 0.1647, 0.6644, 0.6056], ["N", 0.3324, 0.9952, 0.6014], ["N", 0.167, 0.161, 0.6008], ["N", 0.3331, 0.4956, 0.6029], ["N", 0.4928, 0.8287, 0.603], ["N", 0.5046, 0.3329, 0.6013], ["N", 0.6609, 0.6626, 0.6022], ["N", 0.8323, 0.0023, 0.599], ["N", 0.6639, 0.167, 0.6017], ["N", 0.837, 0.503, 0.604], ["N", 0.9964, 0.8332, 0.6042], ["N", 0.0035, 0.3288, 0.6028], ["Ga", 0.1666, 0.6663, 0.5609], ["Ga", 0.3331, 0.999, 0.559], ["Ga", 0.1663, 0.1663, 0.5587], ["Ga", 0.3334, 0.4995, 0.5599], ["Ga", 0.4977, 0.8324, 0.5595], ["Ga", 0.5012, 0.3338, 0.5588], ["Ga", 0.6657, 0.6651, 0.5591], ["Ga", 0.8341, 0.0011, 0.5576], ["Ga", 0.666, 0.1668, 0.559], ["Ga", 0.8343, 0.5005, 0.5601], ["Ga", 0.9999, 0.8336, 0.5601], ["Ga", 0.001, 0.333, 0.5597], ["N", 0.0, 0.5, 0.5453], ["N", 0.1667, 0.8333, 0.5453], ["N", 0.0, 0.0, 0.5453], ["N", 0.1667, 0.3333, 0.5453], ["N", 0.3333, 0.6667, 0.5453], ["N", 0.3333, 0.1667, 0.5453], ["N", 0.5, 0.5, 0.5453], ["N", 0.6667, 0.8333, 0.5453], ["N", 0.5, 0.0, 0.5453], ["N", 0.6667, 0.3333, 0.5453], ["N", 0.8333, 0.6667, 0.5453], ["N", 0.8333, 0.1667, 0.5453], ["Ga", 0.0, 0.5, 0.5023], ["Ga", 0.1667, 0.8333, 0.5023], ["Ga", 0.0, 0.0, 0.5023], ["Ga", 0.1667, 0.3333, 0.5023], ["Ga", 0.3333, 0.6667, 0.5023], ["Ga", 0.3333, 0.1667, 0.5023], ["Ga", 0.5, 0.5, 0.5023], ["Ga", 0.6667, 0.8333, 0.5023], ["Ga", 0.5, 0.0, 0.5023], ["Ga", 0.6667, 0.3333, 0.5023], ["Ga", 0.8333, 0.6667, 0.5023], ["Ga", 0.8333, 0.1667, 0.5023], ["N", 0.1667, 0.6667, 0.4883], ["N", 0.3333, 1.0, 0.4883], ["N", 0.1667, 0.1667, 0.4883], ["N", 0.3333, 0.5, 0.4883], ["N", 0.5, 0.8333, 0.4883], ["N", 0.5, 0.3333, 0.4883], ["N", 0.6667, 0.6667, 0.4883], ["N", 0.8333, 1.0, 0.4883], ["N", 0.6667, 0.1667, 0.4883], ["N", 0.8333, 0.5, 0.4883], ["N", 0.0, 0.8333, 0.4883], ["N", 1.0, 0.3333, 0.4883], ["Ga", 0.1667, 0.6667, 0.4453], ["Ga", 0.3333, 1.0, 0.4453], ["Ga", 0.1667, 0.1667, 0.4453], ["Ga", 0.3333, 0.5, 0.4453], ["Ga", 0.5, 0.8333, 0.4453], ["Ga", 0.5, 0.3333, 0.4453], ["Ga", 0.6667, 0.6667, 0.4453], ["Ga", 0.8333, 1.0, 0.4453], ["Ga", 0.6667, 0.1667, 0.4453], ["Ga", 0.8333, 0.5, 0.4453], ["Ga", 0.0, 0.8333, 0.4453], ["Ga", 1.0, 0.3333, 0.4453], ["N", 0.0, 0.5, 0.4312], ["N", 0.1667, 0.8333, 0.4312], ["N", 0.0, 0.0, 0.4312], ["N", 0.1667, 0.3333, 0.4312], ["N", 0.3333, 0.6667, 0.4312], ["N", 0.3333, 0.1667, 0.4312], ["N", 0.5, 0.5, 0.4312], ["N", 0.6667, 0.8333, 0.4312], ["N", 0.5, 0.0, 0.4312], ["N", 0.6667, 0.3333, 0.4312], ["N", 0.8333, 0.6667, 0.4312], ["N", 0.8333, 0.1667, 0.4312], ["Ga", 0.0, 0.5, 0.3882], ["Ga", 0.1667, 0.8333, 0.3882], ["Ga", 0.0, 0.0, 0.3882], ["Ga", 0.1667, 0.3333, 0.3882], ["Ga", 0.3333, 0.6667, 0.3882], ["Ga", 0.3333, 0.1667, 0.3882], ["Ga", 0.5, 0.5, 0.3882], ["Ga", 0.6667, 0.8333, 0.3882], ["Ga", 0.5, 0.0, 0.3882], ["Ga", 0.6667, 0.3333, 0.3882], ["Ga", 0.8333, 0.6667, 0.3882], ["Ga", 0.8333, 0.1667, 0.3882], ["N", 0.1667, 0.6667, 0.3741], ["N", 0.3333, 1.0, 0.3741], ["N", 0.1667, 0.1667, 0.3741], ["N", 0.3333, 0.5, 0.3741], ["N", 0.5, 0.8333, 0.3741], ["N", 0.5, 0.3333, 0.3741], ["N", 0.6667, 0.6667, 0.3741], ["N", 0.8333, 1.0, 0.3741], ["N", 0.6667, 0.1667, 0.3741], ["N", 0.8333, 0.5, 0.3741], ["N", 0.0, 0.8333, 0.3741], ["N", 1.0, 0.3333, 0.3741], ["H", 0.3333, 1.0, 0.3517], ["H", 0.1667, 0.1667, 0.3517], ["H", 0.3333, 0.5, 0.3517], ["H", 0.5, 0.8333, 0.3517], ["H", 0.6667, 0.6667, 0.3517], ["H", 0.6667, 0.1667, 0.3517], ["H", 0.8333, 0.5, 0.3517], ["H", 0.0, 0.8333, 0.3517], ["H", 1.0, 0.3333, 0.3517], ["Ga", 0.9982, 0.4971, 0.0012], ["Ga", 0.1646, 0.8319, 0.0023], ["Ga", 0.004, 0.0026, 0.0001], ["Ga", 0.1664, 0.3307, 0.0002], ["Ga", 0.3326, 0.6632, 0.9999], ["Ga", 0.3345, 0.1618, 0.9981], ["Ga", 0.5108, 0.5024, 0.9991], ["Ga", 0.671, 0.8331, 0.9992], ["Ga", 0.4915, 0.9909, 0.9974], ["Ga", 0.6656, 0.3295, 0.0028], ["Ga", 0.8387, 0.6714, 0.0032], ["Ga", 0.8307, 0.1613, 0.9996], ["N", 0.1662, 0.6637, 0.0142], ["N", 0.3341, 0.998, 0.0146], ["N", 0.1715, 0.1677, 0.0138], ["N", 0.3378, 0.498, 0.0125], ["N", 0.5016, 0.8304, 0.0127], ["N", 0.4977, 0.3306, 0.0136], ["N", 0.6691, 0.6689, 0.0153], ["N", 0.8352, 0.999, 0.0136], ["N", 0.6609, 0.1578, 0.0133], ["N", 0.8342, 0.5003, 0.015], ["N", 0.0028, 0.8381, 0.0162], ["N", 0.9981, 0.3292, 0.0143], ["Ga", 0.1668, 0.6664, 0.0573], ["Ga", 0.3344, 0.0007, 0.057], ["Ga", 0.1679, 0.1666, 0.0567], ["Ga", 0.3344, 0.4996, 0.0564], ["Ga", 0.5008, 0.8337, 0.0562], ["Ga", 0.4986, 0.3327, 0.0567], ["Ga", 0.6665, 0.6672, 0.0575], ["Ga", 0.8336, 0.9996, 0.0568], ["Ga", 0.6654, 0.1643, 0.0567], ["Ga", 0.8337, 0.5003, 0.0577], ["Ga", 0.0007, 0.8347, 0.0581], ["Ga", 0.9996, 0.3323, 0.0571], ["N", 0.0, 0.5, 0.0711], ["N", 0.1667, 0.8333, 0.0711], ["N", 0.0, 0.0, 0.0711], ["N", 0.1667, 0.3333, 0.0711], ["N", 0.3333, 0.6667, 0.0711], ["N", 0.3333, 0.1667, 0.0711], ["N", 0.5, 0.5, 0.0711], ["N", 0.6667, 0.8333, 0.0711], ["N", 0.5, 0.0, 0.0711], ["N", 0.6667, 0.3333, 0.0711], ["N", 0.8333, 0.6667, 0.0711], ["N", 0.8333, 0.1667, 0.0711], ["Ga", 0.0, 0.5, 0.1141], ["Ga", 0.1667, 0.8333, 0.1141], ["Ga", 0.0, 0.0, 0.1141], ["Ga", 0.1667, 0.3333, 0.1141], ["Ga", 0.3333, 0.6667, 0.1141], ["Ga", 0.3333, 0.1667, 0.1141], ["Ga", 0.5, 0.5, 0.1141], ["Ga", 0.6667, 0.8333, 0.1141], ["Ga", 0.5, 0.0, 0.1141], ["Ga", 0.6667, 0.3333, 0.1141], ["Ga", 0.8333, 0.6667, 0.1141], ["Ga", 0.8333, 0.1667, 0.1141], ["N", 0.1667, 0.6667, 0.1282], ["N", 0.3333, 1.0, 0.1282], ["N", 0.1667, 0.1667, 0.1282], ["N", 0.3333, 0.5, 0.1282], ["N", 0.5, 0.8333, 0.1282], ["N", 0.5, 0.3333, 0.1282], ["N", 0.6667, 0.6667, 0.1282], ["N", 0.8333, 1.0, 0.1282], ["N", 0.6667, 0.1667, 0.1282], ["N", 0.8333, 0.5, 0.1282], ["N", 0.0, 0.8333, 0.1282], ["N", 1.0, 0.3333, 0.1282], ["Ga", 0.1667, 0.6667, 0.1712], ["Ga", 0.3333, 1.0, 0.1712], ["Ga", 0.1667, 0.1667, 0.1712], ["Ga", 0.3333, 0.5, 0.1712], ["Ga", 0.5, 0.8333, 0.1712], ["Ga", 0.5, 0.3333, 0.1712], ["Ga", 0.6667, 0.6667, 0.1712], ["Ga", 0.8333, 1.0, 0.1712], ["Ga", 0.6667, 0.1667, 0.1712], ["Ga", 0.8333, 0.5, 0.1712], ["Ga", 0.0, 0.8333, 0.1712], ["Ga", 1.0, 0.3333, 0.1712], ["N", 0.0, 0.5, 0.1852], ["N", 0.1667, 0.8333, 0.1852], ["N", 0.0, 0.0, 0.1852], ["N", 0.1667, 0.3333, 0.1852], ["N", 0.3333, 0.6667, 0.1852], ["N", 0.3333, 0.1667, 0.1852], ["N", 0.5, 0.5, 0.1852], ["N", 0.6667, 0.8333, 0.1852], ["N", 0.5, 0.0, 0.1852], ["N", 0.6667, 0.3333, 0.1852], ["N", 0.8333, 0.6667, 0.1852], ["N", 0.8333, 0.1667, 0.1852], ["Ga", 0.0, 0.5, 0.2282], ["Ga", 0.1667, 0.8333, 0.2282], ["Ga", 0.0, 0.0, 0.2282], ["Ga", 0.1667, 0.3333, 0.2282], ["Ga", 0.3333, 0.6667, 0.2282], ["Ga", 0.3333, 0.1667, 0.2282], ["Ga", 0.5, 0.5, 0.2282], ["Ga", 0.6667, 0.8333, 0.2282], ["Ga", 0.5, 0.0, 0.2282], ["Ga", 0.6667, 0.3333, 0.2282], ["Ga", 0.8333, 0.6667, 0.2282], ["Ga", 0.8333, 0.1667, 0.2282], ["N", 0.1667, 0.6667, 0.2423], ["N", 0.3333, 1.0, 0.2423], ["N", 0.1667, 0.1667, 0.2423], ["N", 0.3333, 0.5, 0.2423], ["N", 0.5, 0.8333, 0.2423], ["N", 0.5, 0.3333, 0.2423], ["N", 0.6667, 0.6667, 0.2423], ["N", 0.8333, 1.0, 0.2423], ["N", 0.6667, 0.1667, 0.2423], ["N", 0.8333, 0.5, 0.2423], ["N", 0.0, 0.8333, 0.2423], ["N", 1.0, 0.3333, 0.2423], ["H", 0.3333, 1.0, 0.2647], ["H", 0.1667, 0.1667, 0.2647], ["H", 0.3333, 0.5, 0.2647], ["H", 0.5, 0.8333, 0.2647], ["H", 0.6667, 0.6667, 0.2647], ["H", 0.6667, 0.1667, 0.2647], ["H", 0.8333, 0.5, 0.2647], ["H", 0.0, 0.8333, 0.2647], ["H", 1.0, 0.3333, 0.2647], ["Be", 0.4305, 0.2131, 0.7905], ["Be", 0.0924, 0.0872, 0.8854], ["O", 0.4092, 0.2432, 0.754], ["O", 0.1927, 0.2766, 0.7525], ["O", 0.8571, 0.7131, 0.9637], ["O", 0.1558, 0.7977, 0.8628], ["O", 0.7821, 0.2584, 0.7028], ["Be", 0.2156, 0.9338, 0.882], ["Hf", 0.6241, 0.061, 0.691], ["Hf", 0.6745, 0.4965, 0.6814], ["O", 0.5281, 0.8794, 0.7143], ["O", 0.701, 0.4576, 0.9156], ["Be", 0.1654, 0.9789, 0.7927], ["O", 0.1892, 0.184, 0.915], ["O", 0.3341, 0.5076, 0.7053], ["Be", 0.0334, 0.2313, 0.7686], ["Be", 0.7088, 0.9613, 0.8571], ["O", 0.0363, 0.2281, 0.6985], ["O", 0.9406, 0.964, 0.8988], ["Be", 0.91, 0.115, 0.7169], ["Be", 0.1127, 0.8143, 0.7415], ["Be", 0.6417, 0.8277, 0.7148], ["O", 0.8736, 0.0277, 0.8457], ["O", 0.4571, 0.5961, 0.8521], ["O", 0.3177, 0.6527, 0.9588], ["Be", 0.0091, 0.615, 0.7193], ["Be", 0.214, 0.3071, 0.8925], ["O", 0.2572, 0.4889, 0.811], ["O", 0.8361, 0.516, 0.7144], ["O", 0.9805, 0.363, 0.9088], ["O", 0.9194, 0.0876, 0.7497], ["Be", 0.4709, 0.9715, 0.8402], ["Be", 0.7881, 0.3606, 0.7257], ["Be", 0.0014, 0.2003, 0.8461], ["O", 0.1708, 0.0241, 0.8621], ["O", 0.7836, 0.6756, 0.6585], ["O", 0.5994, 0.4881, 0.7218], ["O", 0.971, 0.0513, 0.6529], ["Be", 0.8232, 0.0205, 0.6643], ["O", 0.0421, 0.6662, 0.7555], ["Be", 0.5453, 0.3878, 0.8358], ["O", 0.7791, 0.9999, 0.699], ["Be", 0.0829, 0.6689, 0.8867], ["O", 0.3416, 0.2723, 0.7032], ["O", 0.7881, 0.151, 0.6548], ["Be", 0.7935, 0.9447, 0.7613], ["Be", 0.3003, 0.967, 0.9488], ["O", 0.0533, 0.8536, 0.8104], ["O", 0.3566, 0.1688, 0.6534], ["O", 0.1593, 0.9534, 0.758], ["O", 0.908, 0.7826, 0.857], ["O", 0.6833, 0.3443, 0.9625], ["O", 0.6917, 0.3419, 0.7529], ["Be", 0.6089, 0.6451, 0.8561], ["Be", 0.1362, 0.5054, 0.7476], ["O", 0.1127, 0.0279, 0.6953], ["O", 0.206, 0.3023, 0.657], ["Be", 0.4305, 0.622, 0.6832], ["Be", 0.6577, 0.6647, 0.7621], ["O", 0.457, 0.7305, 0.7985], ["O", 0.2714, 0.1226, 0.8051], ["O", 0.4297, 0.9355, 0.9578], ["Be", 0.0859, 0.1439, 0.6759], ["Hf", 0.9489, 0.6532, 0.7927], ["O", 0.2785, 0.458, 0.9039], ["O", 0.6924, 0.8045, 0.8689], ["O", 0.685, 0.821, 0.9582], ["O", 0.9716, 0.3278, 0.8488], ["Hf", 0.0079, 0.8529, 0.9358], ["O", 0.1523, 0.3218, 0.959], ["O", 0.5679, 0.3511, 0.8047], ["Be", 0.1187, 0.1775, 0.9454], ["O", 0.9969, 0.7127, 0.9086], ["O", 0.1947, 0.8942, 0.6571], ["Be", 0.7257, 0.5045, 0.7424], ["Be", 0.3682, 0.627, 0.8282], ["Be", 0.2273, 0.7629, 0.834], ["O", 0.0309, 0.3785, 0.7665], ["Be", 0.2723, 0.1476, 0.8383], ["O", 0.7499, 0.7152, 0.916], ["O", 0.4812, 0.0137, 0.6574], ["O", 0.5004, 0.5514, 0.7707], ["O", 0.9917, 0.4725, 0.9605], ["Be", 0.4014, 0.9661, 0.788], ["Hf", 0.8153, 0.6073, 0.884], ["O", 0.5855, 0.531, 0.9609], ["O", 0.1529, 0.8482, 0.9625], ["O", 0.4985, 0.7925, 0.9155], ["O", 0.3205, 0.613, 0.6592], ["Hf", 0.3704, 0.6506, 0.8854], ["O", 0.4983, 0.4485, 0.6576], ["Be", 0.7007, 0.3697, 0.789], ["Be", 0.8708, 0.0511, 0.8118], ["O", 0.7721, 0.6193, 0.768], ["O", 0.9879, 0.4314, 0.6581], ["O", 0.9975, 0.1975, 0.8049], ["Hf", 0.0486, 0.4289, 0.8097], ["O", 0.2895, 0.5879, 0.7584], ["O", 0.0839, 0.7784, 0.7088], ["O", 0.498, 0.1172, 0.7811], ["Be", 0.5984, 0.8674, 0.8073], ["Hf", 0.8203, 0.3068, 0.9379], ["Be", 0.371, 0.5609, 0.7849], ["O", 0.5939, 0.9447, 0.835], ["Hf", 0.3982, 0.4242, 0.7371], ["O", 0.4824, 0.0604, 0.8683], ["Be", 0.7076, 0.6857, 0.9505], ["O", 0.5078, 0.0897, 0.7225], ["O", 0.1073, 0.6365, 0.8136], ["O", 0.7094, 0.3578, 0.6581], ["O", 0.1947, 0.6403, 0.9041], ["O", 0.6998, 0.805, 0.7448], ["O", 0.3712, 0.8659, 0.7613], ["O", 0.3446, 0.9091, 0.8188], ["O", 0.8091, 0.1518, 0.9591], ["O", 0.4151, 0.2611, 0.8506], ["O", 0.8533, 0.4466, 0.8015], ["Be", 0.3116, 0.1451, 0.9239], ["Be", 0.1139, 0.8913, 0.686], ["Be", 0.4192, 0.8, 0.9443], ["Be", 0.6137, 0.0917, 0.8874], ["O", 0.6517, 0.53, 0.854], ["Be", 0.352, 0.2971, 0.6689], ["Be", 0.7007, 0.7557, 0.667], ["O", 0.0254, 0.0297, 0.9592], ["Hf", 0.7182, 0.8813, 0.9141], ["O", 0.3097, 0.6985, 0.8493], ["Hf", 0.1441, 0.433, 0.6847], ["Be", 0.4407, 0.1763, 0.8735], ["Be", 0.5289, 0.1948, 0.7502], ["Hf", 0.1541, 0.4893, 0.935], ["Be", 0.4574, 0.9378, 0.7345], ["Be", 0.0633, 0.8596, 0.8457], ["O", 0.5909, 0.6989, 0.6908], ["Hf", 0.2126, 0.1276, 0.733], ["Be", 0.3661, 0.7343, 0.7714], ["O", 0.3351, 0.1274, 0.9585], ["O", 0.4455, 0.2283, 0.905], ["O", 0.2345, 0.9711, 0.9153], ["Be", 0.6535, 0.4525, 0.9477], ["O", 0.9393, 0.5286, 0.8726], ["O", 0.7486, 0.9384, 0.7936], ["O", 0.0873, 0.522, 0.716], ["Be", 0.9576, 0.3995, 0.8761], ["Be", 0.8303, 0.3113, 0.6689], ["O", 0.7033, 0.8755, 0.6506], ["Be", 0.5985, 0.3029, 0.9093], ["O", 0.6785, 0.2251, 0.9055], ["Be", 0.3449, 0.0271, 0.6596], ["Be", 0.8674, 0.8943, 0.8652], ["O", 0.7045, 0.0237, 0.8883], ["O", 0.1213, 0.2219, 0.867]]}, "structure_after_r2scan": {"lattice_angstrom": [[9.567, 5.524, 0.0], [-9.567, 5.524, 0.0], [0.0, 0.0, 45.515]], "sites_fractional": [["Ga", 0.0005, 0.4942, 0.6187], ["Ga", 0.1669, 0.8383, 0.6183], ["Ga", 0.9964, 0.007, 0.6158], ["Ga", 0.1711, 0.3266, 0.617], ["Ga", 0.3328, 0.6616, 0.6197], ["Ga", 0.3364, 0.1681, 0.6136], ["Ga", 0.4979, 0.4942, 0.6172], ["Ga", 0.6683, 0.8397, 0.6121], ["Ga", 0.501, 0.0021, 0.6164], ["Ga", 0.6686, 0.3352, 0.6174], ["Ga", 0.8292, 0.6705, 0.6172], ["Ga", 0.8309, 0.1665, 0.6148], ["N", 0.1659, 0.6669, 0.6056], ["N", 0.3336, 0.9981, 0.6016], ["N", 0.1682, 0.1637, 0.6009], ["N", 0.3339, 0.4978, 0.6029], ["N", 0.4943, 0.8315, 0.6032], ["N", 0.5055, 0.3353, 0.6014], ["N", 0.6618, 0.6649, 0.6024], ["N", 0.8333, 0.0049, 0.599], ["N", 0.6648, 0.1694, 0.6018], ["N", 0.8376, 0.5052, 0.6041], ["N", 0.9974, 0.8359, 0.6043], ["N", 0.004, 0.3312, 0.6028], ["Ga", 0.1667, 0.6666, 0.561], ["Ga", 0.3334, 0.9995, 0.5592], ["Ga", 0.1666, 0.1666, 0.5588], ["Ga", 0.3336, 0.4998, 0.56], ["Ga", 0.4978, 0.8328, 0.5598], ["Ga", 0.5014, 0.3341, 0.5591], ["Ga", 0.6656, 0.6653, 0.5593], ["Ga", 0.8341, 0.0014, 0.5577], ["Ga", 0.666, 0.1671, 0.5592], ["Ga", 0.8343, 0.5008, 0.5603], ["Ga", 0.9998, 0.8339, 0.5603], ["Ga", 0.0011, 0.333, 0.5598], ["N", 0.0, 0.5, 0.5453], ["N", 0.1667, 0.8333, 0.5453], ["N", 0.0, 0.0, 0.5453], ["N", 0.1667, 0.3333, 0.5453], ["N", 0.3333, 0.6667, 0.5453], ["N", 0.3333, 0.1667, 0.5453], ["N", 0.5, 0.5, 0.5453], ["N", 0.6667, 0.8333, 0.5453], ["N", 0.5, 0.0, 0.5453], ["N", 0.6667, 0.3333, 0.5453], ["N", 0.8333, 0.6667, 0.5453], ["N", 0.8333, 0.1667, 0.5453], ["Ga", 0.0, 0.5, 0.5023], ["Ga", 0.1667, 0.8333, 0.5023], ["Ga", 0.0, 0.0, 0.5023], ["Ga", 0.1667, 0.3333, 0.5023], ["Ga", 0.3333, 0.6667, 0.5023], ["Ga", 0.3333, 0.1667, 0.5023], ["Ga", 0.5, 0.5, 0.5023], ["Ga", 0.6667, 0.8333, 0.5023], ["Ga", 0.5, 0.0, 0.5023], ["Ga", 0.6667, 0.3333, 0.5023], ["Ga", 0.8333, 0.6667, 0.5023], ["Ga", 0.8333, 0.1667, 0.5023], ["N", 0.1667, 0.6667, 0.4883], ["N", 0.3333, 1.0, 0.4883], ["N", 0.1667, 0.1667, 0.4883], ["N", 0.3333, 0.5, 0.4883], ["N", 0.5, 0.8333, 0.4883], ["N", 0.5, 0.3333, 0.4883], ["N", 0.6667, 0.6667, 0.4883], ["N", 0.8333, 1.0, 0.4883], ["N", 0.6667, 0.1667, 0.4883], ["N", 0.8333, 0.5, 0.4883], ["N", 0.0, 0.8333, 0.4883], ["N", 1.0, 0.3333, 0.4883], ["Ga", 0.1667, 0.6667, 0.4453], ["Ga", 0.3333, 1.0, 0.4453], ["Ga", 0.1667, 0.1667, 0.4453], ["Ga", 0.3333, 0.5, 0.4453], ["Ga", 0.5, 0.8333, 0.4453], ["Ga", 0.5, 0.3333, 0.4453], ["Ga", 0.6667, 0.6667, 0.4453], ["Ga", 0.8333, 1.0, 0.4453], ["Ga", 0.6667, 0.1667, 0.4453], ["Ga", 0.8333, 0.5, 0.4453], ["Ga", 0.0, 0.8333, 0.4453], ["Ga", 1.0, 0.3333, 0.4453], ["N", 0.0, 0.5, 0.4312], ["N", 0.1667, 0.8333, 0.4312], ["N", 0.0, 0.0, 0.4312], ["N", 0.1667, 0.3333, 0.4312], ["N", 0.3333, 0.6667, 0.4312], ["N", 0.3333, 0.1667, 0.4312], ["N", 0.5, 0.5, 0.4312], ["N", 0.6667, 0.8333, 0.4312], ["N", 0.5, 0.0, 0.4312], ["N", 0.6667, 0.3333, 0.4312], ["N", 0.8333, 0.6667, 0.4312], ["N", 0.8333, 0.1667, 0.4312], ["Ga", 0.0, 0.5, 0.3882], ["Ga", 0.1667, 0.8333, 0.3882], ["Ga", 0.0, 0.0, 0.3882], ["Ga", 0.1667, 0.3333, 0.3882], ["Ga", 0.3333, 0.6667, 0.3882], ["Ga", 0.3333, 0.1667, 0.3882], ["Ga", 0.5, 0.5, 0.3882], ["Ga", 0.6667, 0.8333, 0.3882], ["Ga", 0.5, 0.0, 0.3882], ["Ga", 0.6667, 0.3333, 0.3882], ["Ga", 0.8333, 0.6667, 0.3882], ["Ga", 0.8333, 0.1667, 0.3882], ["N", 0.1667, 0.6667, 0.3741], ["N", 0.3333, 1.0, 0.3741], ["N", 0.1667, 0.1667, 0.3741], ["N", 0.3333, 0.5, 0.3741], ["N", 0.5, 0.8333, 0.3741], ["N", 0.5, 0.3333, 0.3741], ["N", 0.6667, 0.6667, 0.3741], ["N", 0.8333, 1.0, 0.3741], ["N", 0.6667, 0.1667, 0.3741], ["N", 0.8333, 0.5, 0.3741], ["N", 0.0, 0.8333, 0.3741], ["N", 1.0, 0.3333, 0.3741], ["H", 0.3333, 1.0, 0.3517], ["H", 0.1667, 0.1667, 0.3517], ["H", 0.3333, 0.5, 0.3517], ["H", 0.5, 0.8333, 0.3517], ["H", 0.6667, 0.6667, 0.3517], ["H", 0.6667, 0.1667, 0.3517], ["H", 0.8333, 0.5, 0.3517], ["H", 0.0, 0.8333, 0.3517], ["H", 1.0, 0.3333, 0.3517], ["Ga", 0.9976, 0.4979, 0.001], ["Ga", 0.1635, 0.8329, 0.002], ["Ga", 0.0034, 0.0043, 0.9999], ["Ga", 0.1657, 0.3321, 1.0], ["Ga", 0.3317, 0.6644, 0.9997], ["Ga", 0.3337, 0.1628, 0.9981], ["Ga", 0.51, 0.5042, 0.9989], ["Ga", 0.6704, 0.8346, 0.999], ["Ga", 0.4903, 0.9918, 0.9972], ["Ga", 0.6652, 0.3313, 0.0023], ["Ga", 0.8379, 0.6725, 0.0029], ["Ga", 0.83, 0.1625, 0.9994], ["N", 0.1654, 0.6648, 0.0141], ["N", 0.3333, 0.9989, 0.0146], ["N", 0.171, 0.1692, 0.0137], ["N", 0.337, 0.4993, 0.0124], ["N", 0.5008, 0.8317, 0.0126], ["N", 0.4976, 0.3321, 0.0135], ["N", 0.6687, 0.6703, 0.0153], ["N", 0.8347, 0.0004, 0.0137], ["N", 0.6602, 0.1594, 0.0131], ["N", 0.8338, 0.5015, 0.0149], ["N", 0.0022, 0.8396, 0.016], ["N", 0.9976, 0.3302, 0.0142], ["Ga", 0.1666, 0.6665, 0.0571], ["Ga", 0.3343, 0.0007, 0.0569], ["Ga", 0.1678, 0.1669, 0.0566], ["Ga", 0.3343, 0.4998, 0.0562], ["Ga", 0.5006, 0.8338, 0.0561], ["Ga", 0.4986, 0.3329, 0.0566], ["Ga", 0.6664, 0.6674, 0.0574], ["Ga", 0.8336, 0.9998, 0.0566], ["Ga", 0.6652, 0.1644, 0.0564], ["Ga", 0.8338, 0.5005, 0.0575], ["Ga", 0.0006, 0.8349, 0.0579], ["Ga", 0.9995, 0.3324, 0.0569], ["N", 0.0, 0.5, 0.0711], ["N", 0.1667, 0.8333, 0.0711], ["N", 0.0, 0.0, 0.0711], ["N", 0.1667, 0.3333, 0.0711], ["N", 0.3333, 0.6667, 0.0711], ["N", 0.3333, 0.1667, 0.0711], ["N", 0.5, 0.5, 0.0711], ["N", 0.6667, 0.8333, 0.0711], ["N", 0.5, 0.0, 0.0711], ["N", 0.6667, 0.3333, 0.0711], ["N", 0.8333, 0.6667, 0.0711], ["N", 0.8333, 0.1667, 0.0711], ["Ga", 0.0, 0.5, 0.1141], ["Ga", 0.1667, 0.8333, 0.1141], ["Ga", 0.0, 0.0, 0.1141], ["Ga", 0.1667, 0.3333, 0.1141], ["Ga", 0.3333, 0.6667, 0.1141], ["Ga", 0.3333, 0.1667, 0.1141], ["Ga", 0.5, 0.5, 0.1141], ["Ga", 0.6667, 0.8333, 0.1141], ["Ga", 0.5, 0.0, 0.1141], ["Ga", 0.6667, 0.3333, 0.1141], ["Ga", 0.8333, 0.6667, 0.1141], ["Ga", 0.8333, 0.1667, 0.1141], ["N", 0.1667, 0.6667, 0.1282], ["N", 0.3333, 1.0, 0.1282], ["N", 0.1667, 0.1667, 0.1282], ["N", 0.3333, 0.5, 0.1282], ["N", 0.5, 0.8333, 0.1282], ["N", 0.5, 0.3333, 0.1282], ["N", 0.6667, 0.6667, 0.1282], ["N", 0.8333, 1.0, 0.1282], ["N", 0.6667, 0.1667, 0.1282], ["N", 0.8333, 0.5, 0.1282], ["N", 0.0, 0.8333, 0.1282], ["N", 1.0, 0.3333, 0.1282], ["Ga", 0.1667, 0.6667, 0.1712], ["Ga", 0.3333, 1.0, 0.1712], ["Ga", 0.1667, 0.1667, 0.1712], ["Ga", 0.3333, 0.5, 0.1712], ["Ga", 0.5, 0.8333, 0.1712], ["Ga", 0.5, 0.3333, 0.1712], ["Ga", 0.6667, 0.6667, 0.1712], ["Ga", 0.8333, 1.0, 0.1712], ["Ga", 0.6667, 0.1667, 0.1712], ["Ga", 0.8333, 0.5, 0.1712], ["Ga", 0.0, 0.8333, 0.1712], ["Ga", 1.0, 0.3333, 0.1712], ["N", 0.0, 0.5, 0.1852], ["N", 0.1667, 0.8333, 0.1852], ["N", 0.0, 0.0, 0.1852], ["N", 0.1667, 0.3333, 0.1852], ["N", 0.3333, 0.6667, 0.1852], ["N", 0.3333, 0.1667, 0.1852], ["N", 0.5, 0.5, 0.1852], ["N", 0.6667, 0.8333, 0.1852], ["N", 0.5, 0.0, 0.1852], ["N", 0.6667, 0.3333, 0.1852], ["N", 0.8333, 0.6667, 0.1852], ["N", 0.8333, 0.1667, 0.1852], ["Ga", 0.0, 0.5, 0.2282], ["Ga", 0.1667, 0.8333, 0.2282], ["Ga", 0.0, 0.0, 0.2282], ["Ga", 0.1667, 0.3333, 0.2282], ["Ga", 0.3333, 0.6667, 0.2282], ["Ga", 0.3333, 0.1667, 0.2282], ["Ga", 0.5, 0.5, 0.2282], ["Ga", 0.6667, 0.8333, 0.2282], ["Ga", 0.5, 0.0, 0.2282], ["Ga", 0.6667, 0.3333, 0.2282], ["Ga", 0.8333, 0.6667, 0.2282], ["Ga", 0.8333, 0.1667, 0.2282], ["N", 0.1667, 0.6667, 0.2423], ["N", 0.3333, 1.0, 0.2423], ["N", 0.1667, 0.1667, 0.2423], ["N", 0.3333, 0.5, 0.2423], ["N", 0.5, 0.8333, 0.2423], ["N", 0.5, 0.3333, 0.2423], ["N", 0.6667, 0.6667, 0.2423], ["N", 0.8333, 1.0, 0.2423], ["N", 0.6667, 0.1667, 0.2423], ["N", 0.8333, 0.5, 0.2423], ["N", 0.0, 0.8333, 0.2423], ["N", 1.0, 0.3333, 0.2423], ["H", 0.3333, 1.0, 0.2647], ["H", 0.1667, 0.1667, 0.2647], ["H", 0.3333, 0.5, 0.2647], ["H", 0.5, 0.8333, 0.2647], ["H", 0.6667, 0.6667, 0.2647], ["H", 0.6667, 0.1667, 0.2647], ["H", 0.8333, 0.5, 0.2647], ["H", 0.0, 0.8333, 0.2647], ["H", 1.0, 0.3333, 0.2647], ["Be", 0.4274, 0.2203, 0.7905], ["Be", 0.0911, 0.0916, 0.8849], ["O", 0.4044, 0.2467, 0.7536], ["O", 0.1954, 0.291, 0.7534], ["O", 0.8546, 0.7142, 0.9636], ["O", 0.1537, 0.8019, 0.8628], ["O", 0.7854, 0.2652, 0.7032], ["Be", 0.2145, 0.9375, 0.8819], ["Hf", 0.6267, 0.0681, 0.6913], ["Hf", 0.6769, 0.502, 0.6817], ["O", 0.5312, 0.8874, 0.7147], ["O", 0.6968, 0.4632, 0.9151], ["Be", 0.1613, 0.9871, 0.7927], ["O", 0.1877, 0.1874, 0.9147], ["O", 0.3355, 0.5156, 0.706], ["Be", 0.0387, 0.2414, 0.769], ["Be", 0.7082, 0.9683, 0.8568], ["O", 0.0412, 0.2343, 0.6989], ["O", 0.9393, 0.9718, 0.8984], ["Be", 0.9151, 0.1202, 0.7169], ["Be", 0.1113, 0.8224, 0.7416], ["Be", 0.6445, 0.8353, 0.715], ["O", 0.8735, 0.0344, 0.8455], ["O", 0.4562, 0.6016, 0.8515], ["O", 0.3151, 0.6541, 0.9587], ["Be", 0.0103, 0.6224, 0.7195], ["Be", 0.2167, 0.3112, 0.892], ["O", 0.258, 0.5009, 0.8105], ["O", 0.8376, 0.5219, 0.7145], ["O", 0.9786, 0.3648, 0.9085], ["O", 0.9329, 0.0912, 0.7493], ["Be", 0.4694, 0.9766, 0.8399], ["Be", 0.7903, 0.3669, 0.7263], ["Be", 0.0039, 0.2083, 0.8456], ["O", 0.1704, 0.0289, 0.8622], ["O", 0.7854, 0.6806, 0.6585], ["O", 0.6, 0.4927, 0.7216], ["O", 0.9731, 0.0601, 0.6526], ["Be", 0.8252, 0.0271, 0.6644], ["O", 0.0426, 0.6738, 0.7555], ["Be", 0.5416, 0.3954, 0.8356], ["O", 0.7831, 0.0072, 0.6993], ["Be", 0.0813, 0.6727, 0.8865], ["O", 0.3372, 0.2779, 0.7033], ["O", 0.7899, 0.1566, 0.6551], ["Be", 0.801, 0.951, 0.761], ["Be", 0.2974, 0.9686, 0.9487], ["O", 0.0511, 0.8607, 0.8104], ["O", 0.3575, 0.1733, 0.6537], ["O", 0.1544, 0.9613, 0.7579], ["O", 0.9071, 0.7887, 0.8573], ["O", 0.6834, 0.3486, 0.9621], ["O", 0.6909, 0.3489, 0.7529], ["Be", 0.6083, 0.6525, 0.8556], ["Be", 0.135, 0.5143, 0.7478], ["O", 0.1123, 0.0333, 0.6949], ["O", 0.208, 0.3082, 0.6569], ["Be", 0.432, 0.6295, 0.684], ["Be", 0.6592, 0.6728, 0.7615], ["O", 0.4581, 0.742, 0.798], ["O", 0.2678, 0.1307, 0.8051], ["O", 0.4266, 0.9365, 0.9577], ["Be", 0.0891, 0.1508, 0.6757], ["Hf", 0.9483, 0.6608, 0.7927], ["O", 0.2778, 0.4613, 0.9034], ["O", 0.6911, 0.8105, 0.8687], ["O", 0.6839, 0.8243, 0.9582], ["O", 0.9747, 0.3354, 0.8486], ["Hf", 0.0044, 0.8548, 0.9356], ["O", 0.1505, 0.3237, 0.9588], ["O", 0.5648, 0.3604, 0.8044], ["Be", 0.1166, 0.18, 0.945], ["O", 0.9965, 0.7172, 0.9084], ["O", 0.1962, 0.8988, 0.6573], ["Be", 0.726, 0.5102, 0.7423], ["Be", 0.3693, 0.6373, 0.8278], ["Be", 0.2268, 0.7707, 0.8337], ["O", 0.0288, 0.3853, 0.7663], ["Be", 0.2692, 0.1556, 0.8384], ["O", 0.7524, 0.7224, 0.916], ["O", 0.4827, 0.0188, 0.6575], ["O", 0.5012, 0.5639, 0.7699], ["O", 0.9901, 0.4727, 0.9603], ["Be", 0.3998, 0.9761, 0.7878], ["Hf", 0.8137, 0.6116, 0.8836], ["O", 0.5837, 0.5349, 0.9606], ["O", 0.15, 0.8501, 0.9624], ["O", 0.4955, 0.7938, 0.9154], ["O", 0.3236, 0.6193, 0.6593], ["Hf", 0.3688, 0.6544, 0.8848], ["O", 0.5005, 0.453, 0.6578], ["Be", 0.6982, 0.3778, 0.7891], ["Be", 0.8722, 0.0583, 0.8117], ["O", 0.771, 0.6248, 0.7677], ["O", 0.9901, 0.4369, 0.6581], ["O", 0.9988, 0.2041, 0.8047], ["Hf", 0.0484, 0.4371, 0.8094], ["O", 0.2868, 0.6007, 0.7586], ["O", 0.083, 0.7848, 0.7088], ["O", 0.4983, 0.127, 0.7814], ["Be", 0.6007, 0.8778, 0.8065], ["Hf", 0.8186, 0.3075, 0.9376], ["Be", 0.3718, 0.574, 0.7841], ["O", 0.5964, 0.9556, 0.8342], ["Hf", 0.3999, 0.4291, 0.7375], ["O", 0.4793, 0.064, 0.8682], ["Be", 0.7065, 0.6904, 0.9503], ["O", 0.5105, 0.0986, 0.7223], ["O", 0.1067, 0.6439, 0.8135], ["O", 0.7108, 0.3623, 0.6583], ["O", 0.193, 0.6432, 0.9038], ["O", 0.7065, 0.8134, 0.7443], ["O", 0.3695, 0.8773, 0.7608], ["O", 0.3433, 0.9168, 0.8184], ["O", 0.8079, 0.153, 0.9588], ["O", 0.4138, 0.2673, 0.8507], ["O", 0.8514, 0.4541, 0.8016], ["Be", 0.3101, 0.1474, 0.9237], ["Be", 0.1135, 0.8968, 0.686], ["Be", 0.4161, 0.8012, 0.9439], ["Be", 0.6111, 0.0965, 0.887], ["O", 0.6504, 0.5371, 0.8536], ["Be", 0.3531, 0.3022, 0.6692], ["Be", 0.7027, 0.7613, 0.6674], ["O", 0.0237, 0.0324, 0.9591], ["Hf", 0.717, 0.8868, 0.914], ["O", 0.3125, 0.71, 0.8492], ["Hf", 0.1477, 0.4404, 0.6852], ["Be", 0.4384, 0.1805, 0.8733], ["Be", 0.5272, 0.2012, 0.7502], ["Hf", 0.1528, 0.4914, 0.9344], ["Be", 0.4584, 0.9465, 0.7342], ["Be", 0.062, 0.8655, 0.8457], ["O", 0.5929, 0.7059, 0.6911], ["Hf", 0.2028, 0.135, 0.7334], ["Be", 0.3634, 0.7461, 0.7715], ["O", 0.3326, 0.129, 0.9585], ["O", 0.4438, 0.2324, 0.905], ["O", 0.2342, 0.9746, 0.9152], ["Be", 0.6523, 0.4569, 0.9474], ["O", 0.9372, 0.532, 0.8728], ["O", 0.7519, 0.9474, 0.7929], ["O", 0.0873, 0.5283, 0.7158], ["Be", 0.9569, 0.4038, 0.876], ["Be", 0.833, 0.3171, 0.6694], ["O", 0.7065, 0.8811, 0.6508], ["Be", 0.597, 0.3084, 0.9089], ["O", 0.6773, 0.2307, 0.905], ["Be", 0.346, 0.0318, 0.66], ["Be", 0.8656, 0.9001, 0.8652], ["O", 0.7018, 0.0283, 0.8882], ["O", 0.1252, 0.2277, 0.8661]]}, "definitions": "The barrier for holes is the channel's valence edge less the insulator's, and that for electrons is the insulator's conduction edge less the channel's. By our own rule, the glass's valence edge passes over one filled level for every 20 anions, which in oxides usually puts it 0.2 to 0.7 eV under the highest, and with nitrogen can put it further. Its conduction edge passes over up to as many empty levels that are spread over fewer than ten atoms.", "run_times": ["r²SCAN and HSE06 on the channel's crystal (4 atoms): 11 s on 16 vCPUs (Intel Xeon).", "melt, quench and vibrations of the glass with PET-MAD, 6 runs (132 atoms): 2,787 to 2,950 s each on 4 vCPUs (AMD EPYC).", "r²SCAN relaxation of the glass in the DFT code, 6 runs (132 atoms): 144 to 952 s each on 16 vCPUs (AMD EPYC, Intel Xeon).", "levels of the glass in the DFT code, once with HSE06 and twice with dielectric-dependent PBE0, 6 runs (132 atoms): 293 to 838 s each on 16 vCPUs (AMD EPYC, Intel Xeon).", "melt and quench of the insulator on the channel with PET-MAD, 10 runs (320 atoms): 1,112 to 2,140 s each on 16 vCPUs (AMD EPYC, Intel Xeon).", "r²SCAN relaxation of the stack in the DFT code, 10 runs (410 atoms): 346 to 1,168 s each on 16 vCPUs (AMD EPYC, Intel Xeon)."]}